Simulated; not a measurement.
{"formula": "Zr4RhAg", "space_group": "P4/mmm", "property": "orbital make-up of the electronic states", "method": {"name": "r²SCAN, with Löwdin's projections of the states", "program": "our DFT code", "known_error": "In our tests on 61 crystals, our DFT code and VASP agreed within 0.05 eV on a centre and 1 point on a share nine times in ten, but another choice of orbitals often changes a share by 10 to 60% of itself, and typically moves a centre by 0.1 eV, or by 0.3 for an early metal's d and 0.7 for a metal's p."}, "notes": ["Our DFT code projects the states on free atoms' orbitals, made orthogonal by Löwdin's method, and our own script averages over energy, so counts and shares are approximate.", "A shell's centre is the mean energy of the middle 80% of its filled states, over all its element's atoms, and its marks are the means around their 10% and 90% points. Its count includes its share of the bonds, so a formally empty shell has one too.", "Energies are from the Fermi level, and states are counted down to −12 eV, or −17 for Zr 4d. A shell may have gaps between its marks, so its centre is a mean and needn't be a level. Weight in a distant band can pull a mark far out, and the centre too.", "Densities of states are of both spins, and are converged to about 5%, except beside narrow peaks and in dips. Those at the Fermi level are averaged over about 0.1 eV, so beside a steep edge they take in its tail.", "The rest of the states lies in shells that aren't named, such as most elements' outer s, or in no orbital, as between the atoms. Most metals' empty p shells aren't projected on, so their neighbours' counts and shares take in part of that weight."], "structure": {"cell": {"a": 3.289, "c": 11.283}, "sites": [["Zr", "2g", 0, 0, 0.3287], ["Zr", "2h", 0.5, 0.5, 0.1452], ["Rh", "1a", 0, 0, 0], ["Ag", "1d", 0.5, 0.5, 0.5]], "relaxed_in": "r²SCAN", "starting_structure": "a calculated one from the Open Quantum Materials Database"}, "values": {"filled_shells": {"Zr 4d": {"electrons_per_atom": 3.0, "centre_eV": -1.65, "lower_mark_eV": -4.0, "upper_mark_eV": -0.4}, "Rh 4d": {"electrons_per_atom": 8.3, "centre_eV": -3.05, "lower_mark_eV": -4.0, "upper_mark_eV": -1.3}, "Ag 4d": {"electrons_per_atom": 9.7, "centre_eV": -5.32, "lower_mark_eV": -5.8, "upper_mark_eV": -4.6}}, "states_at_the_fermi_level_per_eV_per_atom": 0.6, "mean_states_per_eV_per_atom_in_ranges_from_the_fermi_level": {"−1.5 to 0 eV": 1.01, "−0.3 to 0 eV": 0.62, "0 to 0.3 eV": 0.5, "0 to 1.5 eV": 0.91}, "shares_at_the_fermi_level_percent": {"Zr 4d": 60, "Rh 4d": 18, "Ag 4d": 1, "the rest": 21}, "states_at_the_fermi_level_per_eV_per_atom_of_its_element": {"Zr 4d": 0.54, "Rh 4d": 0.65, "Ag 4d": 0.049}}, "ground_state": {"method": "r²SCAN", "program": "our DFT code", "energy_above_hull_meV_per_atom": 0, "magnetic_order": "none"}, "notes_on_the_results": {"notes": ["Within 1.5 eV of the Fermi level the density of states, per eV and atom and averaged over about 0.1 eV, is highest (1.82) at −0.80 eV. It stays above half of that from −1.18 to −0.48 eV. Within 1.5 eV of the Fermi level it is lowest (0.46) at +0.20 eV."]}, "run_times": {"this_property": ["Our DFT code, r²SCAN single point with density of states (6 atoms, 484 k-points, 2,400-point k-mesh for the density of states): 42 s on 4 vCPUs (AMD EPYC)."]}}